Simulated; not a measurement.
{"formula": "Bi3InO6", "space_group": "R-3", "property": "band gap under pressure", "method": {"name": "r²SCAN, from cells of slightly less and more volume with the shape and atoms relaxed, at 0 K", "program": "dft", "known_error": "In our tests of r²SCAN on nine mostly stiff crystals without moments, the gap's dE/d ln V was on average 1.0 eV from the measured one and its dE/dP 7 meV per GPa, though a soft crystal's error per GPa can be many times that."}, "notes": ["The slopes leave out spin–orbit coupling, which can change them.", "The remaining notes are on the crystal's structure and ground state.", "With spin–orbit coupling a gap in r²SCAN is usually too narrow, so it needn't be nearer the real one than the gap without."], "structure": {"cell": {"a": 10.327, "c": 10.749}, "sites": [["Bi", "18f", 0.05, 0.2571, 0.2031], ["In", "3a", 0, 0, 0], ["In", "3b", 0, 0, 0.5], ["O", "18f", 0.0202, 0.1725, 0.8715], ["O", "18f", 0.0562, 0.2017, 0.3936]], "relaxed_in": "r²SCAN", "starting_structure": "a calculated one from the Alexandria database"}, "values": {"gap_slope_with_pressure_meV_per_GPa": -43.3, "gap_slope_with_log_volume_eV": 3.02, "least_direct_gap_slope_with_log_volume_eV": 2.61, "hydrostatic_bulk_modulus_GPa": 69.8}, "ground_state": {"method": "r²SCAN", "program": "dft", "energy_above_hull_meV_per_atom": 59, "band_gap_eV": 2.72, "band_gap_with_spin_orbit_eV": 2.49, "magnetic_order": "none"}, "notes_on_the_results": {"notes": ["With 2% less and more volume (steps of 0.02 in ln V), and the shape and atoms relaxed, the pressure changes by +1.50 and −1.29 GPa, which is a bulk modulus of 69.8 GPa. Each 1% of volume changes a by 0.34% and c by 0.33%.", "The r²SCAN gap changes by −61 meV when squeezed and by +60 meV when stretched, so dE/d ln V is 3.02 eV and dE/dP is −43.3 meV per GPa.", "The least direct gap changes by −52 meV when squeezed and by +52 meV when stretched, so its dE/d ln V is 2.61 eV and its dE/dP is −37.4 meV per GPa.", "The remaining notes are on the crystal's structure and ground state.", "Without spin–orbit coupling, a wide gap in r²SCAN of an oxide of Bi is typically within about 10% of the measured edge of absorption."]}, "run_times": {"this_property": ["r²SCAN relaxation in a fixed cell, 5 runs (20 atoms, 128 k-points): from 15 s (4 steps) to 30 s (7 steps) on 16 vCPUs (AMD EPYC), summing to 1.7 min.", "r²SCAN single point with band energies, 3 runs (20 atoms, 54 k-points): from 6 s (bands at 33 k-points) to 9 s (bands at 44 k-points) on 16 vCPUs (AMD EPYC), summing to 23 s.", "Together these used 34 vCPU-minutes."]}}